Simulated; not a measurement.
{"formula": "Rb2AgCuCl4", "space_group": "Fddd", "property": "band gap", "method": {"name": "HSE06, without phonons or spin–orbit coupling, but for the values that name the coupling", "program": "dft", "known_error": "In our tests on 80 compounds of Cu or Ag, HSE06 missed the measured gap by 0.35 eV on average, and was usually too narrow."}, "notes": ["HSE06's band edges were sought on its k-mesh, at points where the ground state's bands lie at or near their edges, and where its own levels pointed to a narrower gap. So a place that symmetry doesn't fix is usually taken from those bands, and is only rough.", "Coordinates of k are in the reciprocal axes of the conventional cell.", "The remaining notes are on the crystal's structure and ground state.", "r²SCAN binds monovalent Cu in halides too weakly against divalent Cu and the metal, by 0.3 to 0.5 eV for each Cu atom in our tests against measurement. So it makes the real CuCl, CuBr and CuI unstable, and halides with less Cu too stable."], "values": {"band_gap_eV": 3.53, "gap_type": "indirect", "valence_top_at": "near k = (0.56, 0, 0.11)", "conduction_bottom_at": "Γ", "least_direct_gap_eV": 3.62, "least_direct_gap_at": "Γ", "band_gap_with_spin_orbit_eV": 3.5}, "structure": {"origin_choice": 2, "cell": {"a": 5.373, "b": 13.796, "c": 23.952}, "sites": [["Rb", "16g", 0.125, 0.125, 0.3006], ["Ag", "8a", 0.125, 0.125, 0.125], ["Cu", "8b", 0.125, 0.125, 0.625], ["Cl", "32h", 0.1001, 0.2628, 0.8178]], "relaxed_in": "r²SCAN+rVV10", "starting_structure": "a calculated one from the Alexandria database"}, "ground_state": {"method": "r²SCAN+rVV10", "program": "dft", "energy_above_hull_meV_per_atom": 66, "band_gap_eV": 2.08, "magnetic_order": "none"}, "notes_on_the_results": {"notes": ["The gap with spin–orbit coupling is HSE06's, less the 0.03 eV that the coupling takes from the gap in r²SCAN on this structure."]}, "run_times": {"this_property": ["HSE06 single point with band energies (16 atoms, 30 k-points, bands at 4 k-points): 38 s on 16 vCPUs (Intel Xeon).", "r²SCAN single point (16 atoms, 20 k-points): 23 s on 4 vCPUs (Intel Xeon).", "r²SCAN single point (16 atoms, 160 k-points): 10 s on 16 vCPUs (Intel Xeon).", "r²SCAN single point with band energies (16 atoms, 20 k-points, bands at 64 k-points): 13 s on 16 vCPUs (Intel Xeon).", "r²SCAN single point with band energies (16 atoms, 20 k-points, bands at 19 k-points): 31 s on 4 vCPUs (Intel Xeon).", "r²SCAN+SOC single point with band energies (16 atoms, 20 k-points, with a search for the band edges over many further k-points): 32 s on 16 vCPUs (Intel Xeon).", "Together these used 28 vCPU-minutes.", "Of these, the runs added for a study of the band edges with spin–orbit coupling (methods run: r²SCAN, r²SCAN+SOC) used 18 vCPU-minutes.", "A calculation may also rest on runs that weren't added for it."]}}